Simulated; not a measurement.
{"formula": "AuSn4", "space_group": "I4_1/a", "property": "relaxed structure and formation energy", "method": {"name": "r²SCAN", "program": "dft", "known_error": "On alloys and other crystals with few anions or none in our tests, it missed measured formation enthalpies by 0.05 eV per atom and volumes by 1.5% on average. Its competing phases and elements may have used one too. Put on one zero, their energies agreed within 0.13 meV per atom in nine of ten, but about one magnetic run in fifty ended in another state."}, "notes": ["A learned potential took the relaxation's first steps, and DFT finished it. No distortion of lower symmetry was looked for, except any that an order of spins or orbitals brings, so the crystal may be unstable against one.", "The values with spin–orbit coupling rest on a further run, with no atom moved. All the others leave it out.", "The hull is built from a list of measured and predicted phases of these elements, in the same method. Most of those were relaxed by a learned potential and then loosely by DFT, which in a few left the potential's cell as it was.", "In our tests the cohesive energies of 22 transition metals missed by 0.4 eV per atom on average, and a compound carries its elements' errors in proportion.", "The states at the Fermi level are averaged over about 0.1 eV.", "The formation energy is relative to fcc Au and grey Sn.", "r²SCAN puts grey tin, the reference for Sn, about 0.1 eV per atom too far below white tin, the metal (against the real difference in Mehl et al., arXiv:2010.07168). So a metal's formation energy can be about 0.1 eV too high for each Sn atom, as our fit to measured intermetallics also finds, with a wide scatter. That changes its energy above the hull only where elemental Sn is a competing phase."], "caution": "Some of these results are doubtful; see the notes after them.", "values": {"formation_energy_eV_per_atom": 0.078, "energy_above_hull_meV_per_atom": 135, "cohesive_energy_eV_per_atom": 3.22, "band_gap_eV": 0.0, "states_at_fermi_level_per_eV_per_atom": 0.46, "unenhanced_sommerfeld_coefficient_mJ_per_K2_per_mol_of_atoms": 1.08, "density_g_per_cm3": 8.55, "volume_Å3_per_atom": 26.11, "magnetic_order": "none", "formation_energy_with_spin_orbit_eV_per_atom": 0.078, "band_gap_with_spin_orbit_eV": 0.0, "states_at_fermi_level_with_spin_orbit_per_eV_per_atom": 0.46, "dimensions_of_bonding": 3, "is_polar": false, "nearest_neighbours_Å": {"Au–Sn": 2.9}, "neighbours": {"Au": "8 Sn (4 at 2.90 and 4 at 2.95 Å)", "Sn": "2 Au at 2.90 and 2.95 Å and 9 Sn at 3.07 to 3.68 Å"}, "lowest_mixture_of_other_formulas": [{"formula": "Au2Sn3", "space_group": "Pnma", "share_of_atoms": 0.5, "formation_energy_eV_per_atom": -0.115, "structure_is_from": "our own calculations"}, {"formula": "Sn", "share_of_atoms": 0.5}], "energy_above_that_mixture_meV_per_atom": 135}, "measured": ["Measured on AuSn4 (η, PtSn4 type, Aea2): density 9.2 g/cm³.", "Measured on AuSn4 (Aea2): formation enthalpy -39.5 kJ/mol (by solution calorimetry).", "Measured on AuSn4 (phase not stated): formation enthalpy -9.25 kcal/mol (298.15 K).", "Measured on AuSn4 (η, Aea2): formation enthalpy -38.7 kJ/mol (273 K).", "Measured on Sn4Au (Aea2): volume 24.84 Å³/atom (diffraction)."], "structure": {"origin_choice": 2, "cell": {"a": 6.309, "c": 13.118}, "sites": [["Au", "4a", 0, 0.25, 0.125], ["Sn", "16f", 0.186, 0.0258, 0.7171]], "relaxed_in": "r²SCAN", "before_relaxation": {"source": "a calculated one from the Alexandria database", "space_group": "I4_1/a", "origin_choice": 2, "cell": {"a": 6.323, "c": 13.275}, "sites": [["Au", "4a", 0, 0.25, 0.125], ["Sn", "16f", 0.1755, 0.0251, 0.7123]]}}, "notes_on_the_results": {"notes": ["In a separate calculation of its elastic constants at 0 K, a strain lowered the structure's energy, so it came out mechanically unstable. These values are for it undistorted.", "Another structure of this formula, one from the Materials Project in space group Ccce, lies 48 meV per atom below the crystal. That structure has a formation energy of 0.030 eV per atom and 25.4 Å³ per atom, and is listed with 10 atoms in its primitive cell. On its own mesh of k-points, that structure's gap is zero in r²SCAN. The Materials Project or the COD lists a sample in that space group.", "No moments survive from a start with parallel spins."]}, "run_times": {"relaxation_and_ground_state": ["The learned potential PET-MAD, first guess at the structure, which DFT may not use (10 atoms): 10 s on 4 vCPUs (Intel Xeon).", "r²SCAN single point, 3 runs (10 atoms): from 6 s (128 k-points, light settings) to 10 s (128 k-points, spin-polarised, light settings) on 4 vCPUs (AMD EPYC), summing to 24 s.", "r²SCAN single point (10 atoms, 432 k-points): 7 s on 16 vCPUs (AMD EPYC).", "r²SCAN relaxation, 2 runs (10 atoms): 6 s (144 k-points, 4 steps) and 17 s (432 k-points, 6 steps) on 16 vCPUs (AMD EPYC).", "r²SCAN single point with band energies (10 atoms, 200 k-points, bands at 143 k-points): 13 s on 16 vCPUs (AMD EPYC).", "r²SCAN single point with density of states (10 atoms, 75 k-points, 600-point k-mesh for the density of states): 5 s on 16 vCPUs (AMD EPYC).", "r²SCAN+SOC single point with density of states (10 atoms, 75 k-points, 600-point k-mesh for the density of states): 25 s on 16 vCPUs (AMD EPYC).", "Together these used 22 vCPU-minutes."]}}